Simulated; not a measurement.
{"formula": "CoPd2Al8", "space_group": "C2/m", "property": "Bader charges", "method": {"name": "r²SCAN, with Bader's analysis of the density", "program": "our DFT code", "known_error": "In our tests on over 100 crystals, our DFT code's and VASP's mean charges of an element differed by 0.01 e in the median, and by about 0.3 e at most, in perchlorates, where our DFT code's match a calculation with all the electrons."}, "notes": ["Sites are numbered by element in the order of the structure's list, and are given only where an element's atoms differ by 0.05 e or more.", "A Bader charge is not an oxidation state: in a salt it's usually smaller, and in an alloy it also counts how the atoms share the space.", "Our own script averages the atoms' charges, and gives any maximum of the density on a bond between two like atoms of a non-metal or metalloid to those atoms.", "Electrons between the atoms, as in an electride, count as an atom's unless the density has a maximum there.", "The remaining notes are on the crystal's structure and ground state.", "r²SCAN puts the magnetic metals Cr, Fe and Co too low in energy beside many of their compounds, so one that has been made can seem unstable, most of all where that element is among its competing phases."], "values": {"mean_charges_e": {"Co": -4.19, "Pd": -2.94, "Al": 1.26}, "charges_of_unlike_sites_e": {"Al1": 1.14, "Al2": 1.37, "Al3": 1.26, "Al4": 1.27}, "mean_basin_volumes_Å3": {"Co": 30.4, "Pd": 28.2, "Al": 10.0}}, "structure": {"cell": {"a": 16.706, "b": 4.204, "c": 4.968, "beta": 106.61}, "sites": [["Co", "2a", 0, 0, 0], ["Pd", "4i", 0.3162, 0, 0.4053], ["Al", "4i", 0.0815, 0, 0.6822], ["Al", "4i", 0.1463, 0, 0.2491], ["Al", "4i", 0.2569, 0, 0.8454], ["Al", "4i", 0.467, 0, 0.7325]], "relaxed_in": "r²SCAN", "starting_structure": "a calculated one from the Alexandria database"}, "ground_state": {"method": "r²SCAN", "program": "our DFT code", "energy_above_hull_meV_per_atom": 68, "magnetic_order": "none"}, "run_times": {"this_property": ["Our DFT code, r²SCAN single point with Bader charges (11 atoms, 576 k-points): 19 s on 16 vCPUs (AMD EPYC)."]}}